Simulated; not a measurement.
{"title": "Selective deposition: binding and first reactions of RuCpEt(CO)₂ [dicarbonyl(cyclopentadienyl)(ethyl)ruthenium] on amorphous TiO₂ with 4.1 OH per nm²", "notation": "A star marks what is bound to the surface. Cp is cyclopentadienyl, Et is ethyl and CO is carbonyl.", "series": [{"series": "Selective deposition: RuCpEt(CO)₂ [dicarbonyl(cyclopentadienyl)(ethyl)ruthenium] on each surface", "what_changes": "the surface"}, {"series": "Selective deposition: each precursor on amorphous TiO₂ with 4.1 OH per nm²", "what_changes": "the precursor"}], "method": {"slab": "The slab is a free film of fixed area, which a learned potential quenched from the melt and r²SCAN+rVV10 relaxed. Its lower part is held, and its back is bare. r²SCAN+rVV10 chose the places of three split water molecules on top, and found none of the potential's annealed forms lower. For this record DFT relaxed all but the 47 held atoms of the slab's 117 (Ti₃₆H₆O₇₅), in a periodic cell of 13.00 by 13.00 Å at 120° (1.46 nm²) that is 32.5 Å high.", "dft": "Plane-wave PAW DFT, with a cutoff of 540 eV (around which the plane waves fade out), the Γ point alone, Gaussian smearing of 0.01 eV and a dipole correction. Each gas is one molecule in a box, at the same cutoff. Structures were converged on r²SCAN+rVV10's own forces, to 0.03 eV/Å unless a doubt says otherwise, by our optimiser, in which a learned potential only chooses the next point. Each energy is then a single point with a search for lower electronic states, magnetic ones included. The values in HSE06-D3(BJ), optB88-vdW, rev-vdW-DF2 and ωB97M-V are such single points on r²SCAN+rVV10's structures, and not those methods' own minima or saddles. ωB97M-V was run only where r²SCAN+rVV10 gives the slab a gap of over 1.2 eV in all the states concerned.", "search_for_poses": "Poses of the whole molecule were proposed by the learned potential PET-MAD-S 1.6.0 and another learned potential, from 240 starts and by brief heating. DFT relaxed 7 of the lowest. The bound state is the lowest that stayed whole, of those and of the reactions' own starts, and a lower one may exist.", "search_for_reactions": "The sorts of reaction were chosen by rule, from the molecule's groups and the face's sites. Each was searched with the potential PET-MAD (PET-MAD-S 1.6, learned from r²SCAN without spin), with D3(BJ) added, from many docked starts at a few sites of each kind and from the lowest poses, by climbing from half-made bonds and by driving them. A second search with a learned potential proposed further paths. DFT followed the likeliest paths of the likeliest sorts, going by their tops and by how firmly their products are held. A product is its own path's, and a lower one may lie at another site. A saddle has a negative curvature in DFT, and was followed down on both sides. No barrier was searched for between the gas, the bound state and a path's own start. A lower path, or another reaction altogether, may exist.", "warnings": "The optimiser's points go through the program's interface for dynamics, which can warn of a trajectory's energy whenever the search jumps to an unrelated structure. A real change of electronic state at a given structure shows against its single point, and is then listed as a doubt.", "states": "All of these are r²SCAN+rVV10's, unless a key names another method. An atom's number is its place in the cell, and a bonded neighbour is any atom within about 1.3 times the sum of the covalent radii, which at a saddle can be a mere contact. Energies count from the surface before the step, with any arriving gas far away. An imaginary wavenumber is from DFT's curvature along a direction that the optimiser's model gave, so its size is a lower limit. A slab's gap and edges are those of the whole thin slab at its k-points, surface states and underside included, so they aren't the material's own. Where a molecule has no bound empty level, its LUMO is a state of its box. The dipole is the whole cell's, and is positive where its positive end is on top. Lists of vibrations hold the other atoms still, and so can give a smaller imaginary one. Positions are those of the molecule and the atoms that hold it, with the vacuum along +z."}, "known_errors": ["This method's transition states missed our check against measurements: r²SCAN+rVV10 put 18 of 19, mostly of small molecules on silicon and metals, lower against the gas than experiments do, and was off by 0.38 eV on average (76% of their mean size, or 3.7 decades in a rate at 250 °C), and rev-vdW-DF2 by 0.30 eV (59%). A second check judged r²SCAN+rVV10's mean errors by pass marks that we fixed beforehand. Its measurements are mostly of small molecules, and its desorptions mostly of weakly bound ones, near 200 K. The 55 free-energy barriers to desorption from metals were 22% off, mostly too high, which passes, but is no better than guessing one value for all (rev-vdW-DF2 was 30% off, mostly too low, and misses). Without Au and Ag r²SCAN+rVV10's error is 32%, which would miss. The 31 on bare oxides and graphite were 18% off, which passes (rev-vdW-DF2 was 29% off, and misses). The 20 prefactors of desorption were 1.5 decades off, mostly too high, which only just passes, but is no better than guessing one value for all. The 16 free-energy barriers to a first reaction on metals were 26% off, mostly too low, which misses (rev-vdW-DF2 was 26% off, mostly too low, and misses). The 14 free-energy barriers to a layer's decomposition on metals were 51% off, mostly too high, which misses, and is no better than guessing one value for all (rev-vdW-DF2 was 50% off, and misses). The worst was four times too high, in a perfect layer that left its fragments no free site, and 3 more layers gave no value. The 10 chances that a precursor reacts at a collision were 4.2 decades off, too high in 8, which misses, and is no better than guessing one value for all (rev-vdW-DF2 was 4.0 decades off, too high in 8, and misses). About half of those references are our estimates from the dose that saturates a face, whereas the calculation is for its best site. The 12 chances that H₂ or CH₄ reacts at a collision with a metal were 1.6 decades off, too high in 12, which passes (rev-vdW-DF2 was 1.0 decades off, too high in 10, and passes). The 43 full layers' densities were 27% off, which misses. On metals the outcome was right for 42 of 43 molecules that react on heating, and 18 of 27 that leave whole, which misses. Another 5 of its slowest cases hadn't ended. No rate was checked for a precursor of Mo, Ru or Hf, on a native oxide, or for any precursor on a layer.", "In r²SCAN+rVV10, 39 bound states moved by 0.02 eV on average (1% of the binding), and by 0.2 eV at most. The tops of 34 fastest reactions moved by 0.11 eV (11% of the barrier): four were lower by 0.1 to 0.5 eV, and three were higher, the worst by 0.8 and 1.2 eV. Once a slower reaction's top fell by 0.5 eV, which made it the fastest. Both searches share their potentials and their rules for sites, so they can miss the same path.", "Outside the rates, energies are electronic ones, extrapolated to no smearing, with no zero-point, thermal or entropy terms and no spin–orbit coupling. They hold for this slab and coverage, and the slab's size wasn't varied for this case.", "The face is one ideal slab, without steps, defects or impurities other than any that its description names, and it carries one such molecule in each cell.", "These are calculated steps on ideal slabs, and no forecast of whether or where a film grows, even where the methods agree. A rule that we built on such steps called 22 of 50 published cases of selective deposition rightly (44%), where always saying “no selectivity” gets 25."], "doubts": ["Some of these results are doubtful; see the notes after them."], "binding": {"value": {"quantity": "adsorption energy, which is negative where it binds. With its sign turned it's the barrier to desorption, if none lies in the way of adsorption", "eV": {"r²SCAN+rVV10": -0.97, "HSE06-D3(BJ)": -1.17, "optB88-vdW": -1.16, "rev-vdW-DF2": -0.82, "ωB97M-V": -1.04}, "agreement": "The slab's 5 methods with dispersion agree on the sign, and span 0.35 eV, or 36% of r²SCAN+rVV10's value."}, "relaxed_poses_above_the_lowest_in_r²SCAN+rVV10_eV": "0.00, 0.01, 0.01, 0.03, 0.03, 0.04, 0.14. These are the relaxations' own energies, before any search for a lower magnetic state.", "held_by": "no bond or hydrogen bond, going by distances", "shortest_distances_Å": {"its C to the face's H": 2.35}, "states": {"the surface alone": {"bonded_neighbours_Å": {"Ti7": "O17 1.78, O59 1.81, O101 1.82, O45 1.82", "H116": "O115 0.96"}, "bader_charges_e": {"Ti7": 2.28, "H116": 0.6}, "gap_eV": {"r²SCAN+rVV10": 3.22, "HSE06-D3(BJ)": 4.4}, "band_edges_from_the_vacuum_eV": {"r²SCAN+rVV10": {"highest_filled": -7.81, "lowest_empty": -4.6}, "HSE06-D3(BJ)": {"highest_filled": -8.55, "lowest_empty": -4.15}}, "dipole_e_Å": 0.3}, "the free molecule": {"bonded_neighbours_Å": {"Ru118": "8 C at 1.85 to 2.30", "C122": "H127 1.08, C123 1.42, C121 1.43, Ru118 2.29", "H126": "C121 1.08"}, "bader_charges_e": {"Ru118": 0.85, "C122": -0.13, "H126": 0.06}, "homo_lumo_gap_eV": {"r²SCAN+rVV10": 4.11, "HSE06-D3(BJ)": 5.02}}, "the bound molecule": {"bonded_neighbours_Å": {"Ti7": "O17 1.78, O59 1.81, O101 1.81, O45 1.82", "H116": "O115 0.96", "Ru118": "8 C at 1.84 to 2.31", "C122": "H127 1.08, C123 1.42, C121 1.44, Ru118 2.29", "H126": "C121 1.08"}, "bader_charges_e": {"Ti7": 2.27, "H116": 0.6, "Ru118": 0.86, "C122": -0.16, "H126": 0.06, "sum over the atoms from the gas": 0.02}, "gap_eV": {"r²SCAN+rVV10": 1.43, "HSE06-D3(BJ)": 2.32}, "dipole_e_Å": 0.42}}, "vibrations": {"method": "r²SCAN+rVV10, harmonic, with imaginary wavenumbers written as negative", "moving_atoms": "C9H10O2Ru", "zero_point_energy_less_the_reactants_eV": 0.02, "wavenumbers_per_cm": [3250, 3239, 3225, 3219, 3211, 3097, 3074, 3055, 3025, 2990, 2043, 1981, 1494, 1484, 1477, 1455, 1442, 1396, 1372, 1369, 1283, 1261, 1201, 1126, 1080, 1077, 1039, 1031, 1017, 976, 955, 924, 909, 853, 845, 833, 826, 803, 720, 638, 618, 608, 595, 550, 532, 519, 495, 475, 355, 317, 296, 269, 258, 173, 125, 123, 109, 105, 97, 90, 67, 56, 40, 39, 27, 23]}, "positions_Å": "Ti7 2.14 0.07 12.72; O17 2.12 1.63 13.57; O45 0.91 -0.93 13.62; O59 3.81 -0.63 12.74; O101 1.78 0.32 10.96; O115 5.56 -1.90 16.71; H116 4.71 -1.49 16.91; Ru118 2.39 2.14 17.64; C119 4.62 1.66 17.28; C120 3.88 1.29 16.11; C121 2.98 0.25 16.46; C122 3.15 -0.01 17.86; C123 4.17 0.85 18.35; H124 5.40 2.41 17.32; H125 3.99 1.72 15.13; H126 2.27 -0.23 15.80; H127 2.61 -0.75 18.44; H128 4.51 0.89 19.37; C129 3.61 3.93 19.84; C130 2.42 3.01 19.61; H131 3.63 4.29 20.87; H132 3.58 4.81 19.19; H133 4.56 3.42 19.66; H134 1.49 3.56 19.79; H135 2.43 2.16 20.29; C136 2.06 3.85 17.02; O137 1.84 4.92 16.66; C138 0.58 1.88 17.88; O139 -0.55 1.69 18.05"}, "reactions": [{"sort": "exchange of its Et with the face's O–H", "equation": "O–H* + RuCpEt(CO)₂ → O–Ru(C₅H₅)(CO)₂* + C₂H₆", "reacting_bonds": {"where_the_path's_search_began": "at an OH bonded to one Ti, with that group's own hydrogen", "bonds_to_form": ["H116–C130", "Ru118–O115"], "bonds_to_break": ["O115–H116", "Ru118–C130"]}, "outcome": "Two saddles were found on the path.", "values": [{"quantity": "barrier, from the bound molecule to the highest saddle", "eV": {"r²SCAN+rVV10": 1.13, "HSE06-D3(BJ)": 1.14, "optB88-vdW": 1.07, "rev-vdW-DF2": 1.03, "ωB97M-V": 1.14}, "agreement": "The slab's 5 methods with dispersion span 0.11 eV, or 10% of r²SCAN+rVV10's value."}, {"quantity": "energy of the highest saddle, from the reactants apart", "eV": {"r²SCAN+rVV10": 0.16, "HSE06-D3(BJ)": -0.03, "optB88-vdW": -0.09, "rev-vdW-DF2": 0.21, "ωB97M-V": 0.1}, "agreement": "The slab's 5 methods with dispersion disagree on the sign, and span 0.30 eV, or 188% of r²SCAN+rVV10's value."}, {"quantity": "reaction energy with all the products on the surface, from the reactants apart", "eV": {"r²SCAN+rVV10": -1.42, "HSE06-D3(BJ)": -1.64, "optB88-vdW": -1.66, "rev-vdW-DF2": -1.27, "ωB97M-V": -1.58}, "agreement": "The slab's 5 methods with dispersion agree on the sign, and span 0.39 eV, or 27% of r²SCAN+rVV10's value."}, {"quantity": "reaction energy with the by-product in the gas, from the reactants apart", "eV": {"r²SCAN+rVV10": -1.1, "HSE06-D3(BJ)": -1.27, "optB88-vdW": -1.27, "rev-vdW-DF2": -1.0, "ωB97M-V": -1.23}, "agreement": "The slab's 5 methods with dispersion agree on the sign, and span 0.27 eV, or 25% of r²SCAN+rVV10's value."}, {"quantity": "desorption energy of the by-product, which includes the surface's relaxation afterwards, with no barrier searched for", "eV": {"r²SCAN+rVV10": 0.32, "HSE06-D3(BJ)": 0.37, "optB88-vdW": 0.38, "rev-vdW-DF2": 0.26, "ωB97M-V": 0.35}, "agreement": "The slab's 5 methods with dispersion agree on the sign, and span 0.12 eV, or 38% of r²SCAN+rVV10's value."}], "states": [{"state": "the path's start", "is": "a minimum", "energy_eV": -0.86, "lengths_Å": {"H116–C130": 2.37, "Ru118–O115": 3.57, "O115–H116": 0.97, "Ru118–C130": 2.17}, "bonded_neighbours_Å": {"O115": "H116 0.97, Ti100 1.79", "H116": "O115 0.97", "Ru118": "8 C at 1.85 to 2.31", "C130": "H134 1.09, H135 1.10, C129 1.52, Ru118 2.17"}, "bader_charges_e": {"O115": -1.16, "H116": 0.61, "Ru118": 0.83, "C130": -0.13, "sum over the atoms from the gas": 0.05}, "gap_eV": {"r²SCAN+rVV10": 1.42, "HSE06-D3(BJ)": 2.33}, "dipole_e_Å": 0.07}, {"state": "saddle 1", "is": "a saddle", "energy_eV": 0.16, "lengths_Å": {"H116–C130": 1.35, "Ru118–O115": 3.09, "O115–H116": 1.41, "Ru118–C130": 2.35}, "angles_deg": {"O115–H116–C130": 144, "Ru118–C130–H116": 58, "H116–O115–Ru118": 30, "C130–Ru118–O115": 56}, "imaginary_wavenumber_per_cm": 1205, "bonded_neighbours_Å": {"O115": "Ti100 1.69", "H116": "C130 1.35, Ru118 1.99", "Ru118": "8 C at 1.87 to 2.35, H116 1.99", "C130": "H134 1.09, H135 1.10, H116 1.35, C129 1.52, Ru118 2.35"}, "bader_charges_e": {"O115": -1.03, "H116": 0.34, "Ru118": 0.89, "C130": -0.27}, "gap_eV": {"r²SCAN+rVV10": 2.28, "HSE06-D3(BJ)": 3.35}, "dipole_e_Å": 0.61}, {"state": "intermediate 1", "is": "a minimum", "energy_eV": -0.14, "lengths_Å": {"H116–C130": 1.15, "Ru118–O115": 3.23, "O115–H116": 2.23, "Ru118–C130": 2.62}, "other_bonds_since_the_reactants": "H116–Ru118 formed"}, {"state": "saddle 2", "is": "a saddle", "energy_eV": -0.03, "lengths_Å": {"H116–C130": 1.12, "Ru118–O115": 2.79, "O115–H116": 2.49, "Ru118–C130": 2.97}, "angles_deg": {"O115–H116–C130": 110, "Ru118–C130–H116": 33, "H116–O115–Ru118": 47, "C130–Ru118–O115": 64}, "imaginary_wavenumber_per_cm": 72, "bonded_neighbours_Å": {"O115": "Ti100 1.67", "H116": "C130 1.12", "Ru118": "C138 1.87, C136 1.89, C121 2.16, C122 2.24, C120 2.25, C123 2.26, C119 2.27", "C130": "H135 1.09, H134 1.09, H116 1.12, C129 1.52"}, "bader_charges_e": {"O115": -0.99, "H116": -0.07, "Ru118": 0.92, "C130": 0.05}, "gap_eV": {"r²SCAN+rVV10": 2.21, "HSE06-D3(BJ)": 3.27}, "dipole_e_Å": 0.73}, {"state": "the path's end", "is": "a minimum", "energy_eV": -1.42, "lengths_Å": {"H116–C130": 1.09, "Ru118–O115": 2.03, "O115–H116": 2.77, "Ru118–C130": 4.19}, "bonded_neighbours_Å": {"O115": "Ti100 1.71, Ru118 2.03", "H116": "C130 1.09", "Ru118": "C136 1.87, C138 1.87, C122 2.22, C121 2.22, C120 2.26, C123 2.27, C119 2.27, O115 2.03", "C130": "H116 1.09, H134 1.09, H135 1.09, C129 1.52"}, "bader_charges_e": {"O115": -1.02, "H116": -0.01, "Ru118": 1.05, "C130": 0.03}, "gap_eV": {"r²SCAN+rVV10": 1.91, "HSE06-D3(BJ)": 2.94}, "dipole_e_Å": 0.56}, {"state": "the surface after the step", "is": "a minimum", "lengths_Å": {"Ru118–O115": 2.03}, "bonded_neighbours_Å": {"O115": "Ti100 1.71, Ru118 2.03", "Ru118": "C136 1.87, C138 1.87, C122 2.22, C121 2.22, C120 2.26, C123 2.27, C119 2.27, O115 2.03"}, "bader_charges_e": {"O115": -1.02, "Ru118": 1.05}, "gap_eV": {"r²SCAN+rVV10": 1.93, "HSE06-D3(BJ)": 2.96}, "band_edges_from_the_vacuum_eV": {"r²SCAN+rVV10": {"highest_filled": -6.16, "lowest_empty": -4.24}, "HSE06-D3(BJ)": {"highest_filled": -6.72, "lowest_empty": -3.76}}, "dipole_e_Å": 0.58}, {"state": "the leaving gas", "is": "a molecule of C₂H₆", "lengths_Å": {"H116–C130": 1.09}, "bonded_neighbours_Å": {"H116": "C130 1.09", "C130": "H134 1.09, H135 1.09, H116 1.09, C129 1.52"}, "bader_charges_e": {"H116": -0.02, "C130": 0.06}, "homo_lumo_gap_eV": {"r²SCAN+rVV10": 8.37, "HSE06-D3(BJ)": 8.78}}], "vibrations_at_its_top": {"method": "r²SCAN+rVV10, harmonic, with imaginary wavenumbers written as negative", "moving_atoms": "C9H11O3Ru", "zero_point_energy_less_the_reactants_eV": -0.09, "wavenumbers_per_cm": [3247, 3238, 3234, 3223, 3219, 3112, 3087, 3076, 3032, 3018, 2098, 2042, 1519, 1489, 1484, 1456, 1443, 1399, 1379, 1375, 1348, 1281, 1255, 1213, 1131, 1099, 1081, 1076, 1030, 1026, 1017, 947, 946, 940, 871, 861, 852, 846, 840, 836, 813, 623, 614, 607, 601, 574, 526, 501, 488, 465, 445, 377, 362, 338, 325, 249, 221, 194, 170, 123, 120, 109, 99, 92, 70, 66, 61, 45, 34, 28, 19, -1196]}, "positions_Å": {"saddle 1": "Ti100 -0.50 8.41 15.41; O115 -1.12 9.41 16.62; H116 -2.35 9.89 17.10; Ru118 -2.76 11.55 18.13; C119 -2.44 12.52 16.10; C120 -1.42 12.96 16.97; C121 -2.03 13.67 18.05; C122 -3.43 13.68 17.82; C123 -3.70 12.96 16.63; H124 -2.30 11.92 15.21; H125 -0.36 12.76 16.86; H126 -1.51 14.15 18.87; H127 -4.17 14.14 18.46; H128 -4.67 12.79 16.18; C129 -3.74 8.33 17.96; C130 -3.68 9.62 17.16; H131 -4.46 7.65 17.52; H132 -4.04 8.51 19.00; H133 -2.77 7.84 17.98; H134 -4.62 10.17 17.21; H135 -3.55 9.42 16.09; C136 -1.38 10.72 19.09; O137 -0.50 10.29 19.69; C138 -3.94 11.25 19.54; O139 -4.67 11.14 20.42", "the surface after the step": "Ti100 -0.40 8.33 15.40; O115 -0.89 9.28 16.73; Ru118 -1.84 10.76 17.74; C119 -3.32 10.84 16.02; C120 -2.61 12.07 16.06; C121 -2.90 12.68 17.33; C122 -3.77 11.81 18.05; C123 -4.04 10.67 17.22; H124 -3.23 10.09 15.24; H125 -2.00 12.49 15.28; H126 -2.52 13.63 17.68; H127 -4.17 12.00 19.03; H128 -4.65 9.82 17.47; C136 -0.25 11.60 18.28; O137 0.66 12.18 18.64; C138 -1.88 9.80 19.34; O139 -1.98 9.25 20.35"}}, {"sort": "exchange of its C₅H₅ with the face's O–H", "equation": "O–H* + RuCpEt(CO)₂ → O–RuEt(CO)₂* + CpH", "reacting_bonds": {"where_the_path's_search_began": "at an OH bonded to one Ti, with that group's own hydrogen", "bonds_to_form": ["H116–C119", "Ru118–O115"], "bonds_to_break": ["O115–H116"], "bonds_free_to_break_or_stay": ["Ru118–C119", "Ru118–C120", "Ru118–C121", "Ru118–C122", "Ru118–C123"]}, "outcome": "One saddle was found on the path. The product has a lower form, which a learned potential found and DFT relaxed, and the way to it wasn't calculated.", "doubts": ["Some of these results are doubtful; see the notes after them."], "values": [{"quantity": "barrier, from the bound molecule to the highest saddle", "eV": {"r²SCAN+rVV10": 1.26, "HSE06-D3(BJ)": 1.45, "optB88-vdW": 1.27, "rev-vdW-DF2": 1.26, "ωB97M-V": 1.78}, "agreement": "The slab's 5 methods with dispersion span 0.52 eV, or 41% of r²SCAN+rVV10's value."}, {"quantity": "energy of the highest saddle, from the reactants apart", "eV": {"r²SCAN+rVV10": 0.3, "HSE06-D3(BJ)": 0.27, "optB88-vdW": 0.1, "rev-vdW-DF2": 0.44, "ωB97M-V": 0.75}, "agreement": "The slab's 5 methods with dispersion agree on the sign, and span 0.65 eV, or 217% of r²SCAN+rVV10's value."}, {"quantity": "reaction energy with all the products on the surface, from the reactants apart", "eV": {"r²SCAN+rVV10": -0.21, "HSE06-D3(BJ)": -0.27, "optB88-vdW": -0.54, "rev-vdW-DF2": -0.13, "ωB97M-V": -0.09}, "agreement": "The slab's 5 methods with dispersion agree on the sign, and span 0.45 eV, or 214% of r²SCAN+rVV10's value."}, {"quantity": "reaction energy with the by-product in the gas, from the reactants apart", "eV": {"r²SCAN+rVV10": 0.87, "HSE06-D3(BJ)": 0.72, "optB88-vdW": 0.58, "rev-vdW-DF2": 0.89, "ωB97M-V": 1.14}, "agreement": "The slab's 5 methods with dispersion agree on the sign, and span 0.56 eV, or 64% of r²SCAN+rVV10's value."}, {"quantity": "the same, with the product in its settled form", "eV": {"r²SCAN+rVV10": 0.68, "HSE06-D3(BJ)": 0.67, "optB88-vdW": 0.47, "rev-vdW-DF2": 0.72, "ωB97M-V": 0.77}, "agreement": "The slab's 5 methods with dispersion agree on the sign, and span 0.30 eV, or 44% of r²SCAN+rVV10's value."}, {"quantity": "desorption energy of the by-product, which includes the surface's relaxation afterwards, with no barrier searched for", "eV": {"r²SCAN+rVV10": 1.08, "HSE06-D3(BJ)": 0.99, "optB88-vdW": 1.12, "rev-vdW-DF2": 1.02, "ωB97M-V": 1.23}, "agreement": "The slab's 5 methods with dispersion agree on the sign, and span 0.24 eV, or 22% of r²SCAN+rVV10's value."}], "notes": ["Where two minima follow each other on the path, the saddle between them wasn't located. They can differ in conformation or in bonding.", "HSE06-D3(BJ)'s values are less sure, since the program warned of the saddle, the path's end and the settled product (dispersion reference change)."], "states": [{"state": "the saddle", "is": "a saddle", "energy_eV": 0.3, "lengths_Å": {"H116–C119": 1.31, "Ru118–O115": 2.09, "O115–H116": 1.29, "Ru118–C119": 3.17, "Ru118–C120": 3.18, "Ru118–C121": 2.69, "Ru118–C122": 2.4, "Ru118–C123": 2.73}, "angles_deg": {"O115–H116–C119": 159, "Ru118–C119–H116": 52, "H116–O115–Ru118": 96, "C119–Ru118–O115": 54, "C120–Ru118–O115": 66, "C121–Ru118–O115": 92, "C122–Ru118–O115": 100, "C123–Ru118–O115": 74}, "imaginary_wavenumber_per_cm": 968, "bonded_neighbours_Å": {"O115": "Ti100 1.80, Ru118 2.09", "H116": "C119 1.31", "Ru118": "C136 1.81, C138 1.84, C130 2.09, C122 2.40, O115 2.09", "C119": "H124 1.08, H116 1.31, C123 1.45, C120 1.45", "C120": "H125 1.08, C121 1.38, C119 1.45", "C121": "H126 1.08, C120 1.38, C122 1.45", "C122": "H127 1.08, C123 1.39, C121 1.45, Ru118 2.40", "C123": "H128 1.08, C122 1.39, C119 1.45"}, "bader_charges_e": {"O115": -1.1, "H116": 0.4, "Ru118": 0.98, "C119": -0.17, "C120": -0.04, "C121": -0.1, "C122": -0.14, "C123": -0.08}, "gap_eV": {"r²SCAN+rVV10": 1.7, "HSE06-D3(BJ)": 2.61}, "dipole_e_Å": 0.46}, {"state": "the path's end", "is": "a minimum", "energy_eV": -0.21, "lengths_Å": {"H116–C119": 1.09, "Ru118–O115": 2.07, "O115–H116": 2.21, "Ru118–C119": 3.12, "Ru118–C120": 3.19, "Ru118–C121": 2.82, "Ru118–C122": 2.38, "Ru118–C123": 2.47}, "bonded_neighbours_Å": {"O115": "Ti100 1.72, Ru118 2.07", "H116": "C119 1.09", "Ru118": "C138 1.84, C136 1.85, C130 2.09, C122 2.38, C123 2.47, O115 2.07", "C119": "H116 1.09, H124 1.10, C120 1.49, C123 1.50", "C120": "H125 1.08, C121 1.35, C119 1.49", "C121": "H126 1.08, C120 1.35, C122 1.46", "C122": "H127 1.08, C123 1.38, C121 1.46, Ru118 2.38", "C123": "H128 1.08, C122 1.38, C119 1.50, Ru118 2.47"}, "bader_charges_e": {"O115": -1.05, "H116": 0.07, "Ru118": 0.98, "C119": 0.02, "C120": -0.04, "C121": -0.06, "C122": -0.1, "C123": -0.1}, "gap_eV": {"r²SCAN+rVV10": 1.89, "HSE06-D3(BJ)": 2.97}, "dipole_e_Å": 0.5}, {"state": "the surface after the step", "is": "a minimum", "lengths_Å": {"Ru118–O115": 1.94}, "bonded_neighbours_Å": {"O115": "Ti100 1.77, Ru118 1.94", "Ru118": "C138 1.79, C136 1.85, C130 2.07, O115 1.94"}, "bader_charges_e": {"O115": -1.09, "Ru118": 1.01}, "gap_eV": {"r²SCAN+rVV10": 2.14, "HSE06-D3(BJ)": 3.24}, "band_edges_from_the_vacuum_eV": {"r²SCAN+rVV10": {"highest_filled": -6.53, "lowest_empty": -4.39}, "HSE06-D3(BJ)": {"highest_filled": -7.16, "lowest_empty": -3.91}}, "dipole_e_Å": 0.46}, {"state": "the settled product", "bonded_neighbours_Å": {"O115": "Ti100 1.72, Ru118 2.04", "Ru118": "C138 1.83, C136 1.86, C130 2.05, C129 2.42, H131 2.01, O115 2.04, O102 2.38"}, "bader_charges_e": {"O115": -1.05, "Ru118": 1.05}, "gap_eV": {"r²SCAN+rVV10": 2.09, "HSE06-D3(BJ)": 3.23}, "dipole_e_Å": 0.7}], "notes_on_the_results": {"doubts": ["Its rate has the by-product leave before the product takes its settled form. If the two go together, the reaction may last more readily than its rate says, by up to 1.8 decades in r²SCAN+rVV10 at 250 °C.", "Intermediate 1 lies 0.70 eV above the path's start. No path up to it was converged, so a higher saddle may lie there."]}}, {"sort": "loss of its CO to the gas", "equation": "RuCpEt(CO)₂ → Ru(C₅H₅)Et(CO)* + CO", "reacting_bonds": {"where_the_path's_search_began": "at an OH bonded to one Ti", "bonds_to_form": ["Ru118–O115"], "bonds_to_break": ["Ru118–C138"]}, "outcome": "One saddle was found on the path.", "values": [{"quantity": "barrier, from the bound molecule to the highest saddle", "eV": {"r²SCAN+rVV10": 2.16, "HSE06-D3(BJ)": 2.23, "optB88-vdW": 2.06, "rev-vdW-DF2": 2.06}, "agreement": "The slab's 4 methods with dispersion span 0.17 eV, or 8% of r²SCAN+rVV10's value."}, {"quantity": "energy of the highest saddle, from the reactants apart", "eV": {"r²SCAN+rVV10": 1.19, "HSE06-D3(BJ)": 1.06, "optB88-vdW": 0.9, "rev-vdW-DF2": 1.24}, "agreement": "The slab's 4 methods with dispersion agree on the sign, and span 0.34 eV, or 29% of r²SCAN+rVV10's value."}, {"quantity": "reaction energy with all the products on the surface, from the reactants apart", "eV": {"r²SCAN+rVV10": 0.86, "HSE06-D3(BJ)": 0.61, "optB88-vdW": 0.57, "rev-vdW-DF2": 0.95}, "agreement": "The slab's 4 methods with dispersion agree on the sign, and span 0.38 eV, or 44% of r²SCAN+rVV10's value."}, {"quantity": "reaction energy with the by-product in the gas, from the reactants apart", "eV": {"r²SCAN+rVV10": 1.16, "HSE06-D3(BJ)": 0.94, "optB88-vdW": 0.9, "rev-vdW-DF2": 1.22}, "agreement": "The slab's 4 methods with dispersion agree on the sign, and span 0.32 eV, or 28% of r²SCAN+rVV10's value."}, {"quantity": "desorption energy of the by-product, which includes the surface's relaxation afterwards, with no barrier searched for", "eV": {"r²SCAN+rVV10": 0.3, "HSE06-D3(BJ)": 0.33, "optB88-vdW": 0.33, "rev-vdW-DF2": 0.27}, "agreement": "The slab's 4 methods with dispersion agree on the sign, and span 0.06 eV, or 20% of r²SCAN+rVV10's value."}], "states": [{"state": "the saddle", "is": "a saddle", "energy_eV": 1.19, "lengths_Å": {"Ru118–O115": 2.46, "Ru118–C138": 2.5}, "angles_deg": {"C138–Ru118–O115": 66}, "imaginary_wavenumber_per_cm": 134, "bonded_neighbours_Å": {"O115": "H116 0.99, Ti100 1.85", "Ru118": "8 C at 1.83 to 2.50", "C138": "O139 1.14, Ru118 2.50"}, "bader_charges_e": {"O115": -1.18, "Ru118": 0.86, "C138": 1.0}, "gap_eV": {"r²SCAN+rVV10": 0.18, "HSE06-D3(BJ)": 0.89}, "dipole_e_Å": -0.04}, {"state": "the path's end", "is": "a minimum", "energy_eV": 0.86, "lengths_Å": {"Ru118–O115": 2.18, "Ru118–C138": 3.54}, "bonded_neighbours_Å": {"O115": "H116 0.97, Ti100 1.89, Ru118 2.18", "Ru118": "C136 1.83, C130 2.13, C120 2.18, C119 2.18, C123 2.27, C122 2.30, C121 2.32, O115 2.18", "C138": "O139 1.13"}, "bader_charges_e": {"O115": -1.18, "Ru118": 0.88, "C138": 1.18}, "gap_eV": {"r²SCAN+rVV10": 0.21, "HSE06-D3(BJ)": 0.86}, "dipole_e_Å": 0.01}, {"state": "the surface after the step", "is": "a minimum", "lengths_Å": {"Ru118–O115": 2.18}, "bonded_neighbours_Å": {"O115": "H116 0.96, Ti100 1.90, Ru118 2.18", "Ru118": "C136 1.83, C130 2.13, C120 2.18, C119 2.18, C123 2.27, C122 2.30, C121 2.32, O115 2.18"}, "bader_charges_e": {"O115": -1.16, "Ru118": 0.87}, "gap_eV": {"r²SCAN+rVV10": 0.18, "HSE06-D3(BJ)": 0.77}, "band_edges_from_the_vacuum_eV": {"r²SCAN+rVV10": {"highest_filled": -5.14, "lowest_empty": -4.96}, "HSE06-D3(BJ)": {"highest_filled": -5.6, "lowest_empty": -4.83}}, "dipole_e_Å": 0.0}]}], "other_sorts_that_were_searched": [{"sort": "scission of its Ru–Et bond", "equation": "RuCpEt(CO)₂ → Ru(C₅H₅)(CO)₂* + Et*", "outcome": "The potential ranked it behind those above, so DFT didn't follow it."}], "rates": {"about": "Rates are by transition-state theory, from each named method's energies on r²SCAN+rVV10's structures, with a value for each temperature. The spread is the range of the methods' logarithms. rev-vdW-DF2 and optB88-vdW are close kin, so their agreement shows little. Gases are ideal, with their translation, rigid rotation, symmetry number and spin. Calculated vibrations are r²SCAN+rVV10's harmonic ones, of the whole molecule and of the surface's light atoms that it engages. A small imaginary one counts as real, and any under 50 cm⁻¹ is raised to that. Estimated vibrations come from a rule of ours, which turns a gas's rigid motions into soft vibrations and is fitted to calculated ones, so their prefactors are only typical ones. On 919 calculated states, most of them outside that fit, it misses the free energy's thermal part by 12% on average (about 13-fold in a rate at 280 °C), and by far more with bulky ligands, so it's shifted to match a like calculated state where there is one. Every site is taken to cover 0.2 nm², to match the calculated one, to ignore its neighbours and to trap each molecule that strikes it while it's empty. Desorption follows from that by detailed balance. “At once” marks a constant over kT/h, about 10¹³ s⁻¹, where this theory fails and no spread is given. A reaction's rate is how fast an unreacted site is converted for good, if that were its only reaction. A product can fall back until its by-product leaves, or until a further step uses it up, which is assumed to take a second. Only the time that a site spends unreacted is counted, so a rate can exceed that step's. The rate includes the wait for a molecule, so it can't exceed the collisions, and methods that all reach that limit may still differ on the barrier. Tunnelling, other conformers and a weakly bound molecule's free gliding are left out, so the spread isn't the whole error. These are single steps on an ideal face, and not rates of growth.", "celsius": [150, 250, 350, 450], "gas_pressure_Pa": 10, "log10_collisions_with_a_site_per_second": [4.2, 4.2, 4.1, 4.1], "the_whole_molecule": {"vibrations": "calculated", "entropy_of_adsorption_J_per_mol_K_at_250_C_and_1_bar": -192, "desorption": {"log10_prefactor_per_second_at_250_C": 18.0, "arrhenius_activation_energy_eV_at_250_C": {"r²SCAN+rVV10": 0.86, "rev-vdW-DF2": 0.71, "optB88-vdW": 1.05, "HSE06-D3(BJ)": 1.06, "ωB97M-V": 0.92}, "log10_rate_constant_per_second": {"r²SCAN+rVV10": [7.8, 9.7, 11.1, 12.0], "rev-vdW-DF2": [9.5, 11.2, 12.3, 13.0], "optB88-vdW": [5.5, 7.9, 9.5, 10.6], "HSE06-D3(BJ)": [5.3, 7.8, 9.4, 10.5], "ωB97M-V": [7.0, 9.1, 10.5, 11.5], "spread": [4.2, 3.4, 2.9, 2.5]}}, "log10_share_of_sites_taken_if_it_did_not_react": {"r²SCAN+rVV10": [-3.6, -5.6, -6.9, -7.9], "rev-vdW-DF2": [-5.3, -7.0, -8.1, -8.9], "optB88-vdW": [-1.3, -3.7, -5.4, -6.5], "HSE06-D3(BJ)": [-1.1, -3.6, -5.3, -6.4], "ωB97M-V": [-2.8, -4.9, -6.4, -7.4], "spread": [4.2, 3.4, 2.8, 2.5]}}, "reactions": [{"equation": "O–H* + RuCpEt(CO)₂ → O–Ru(C₅H₅)(CO)₂* + C₂H₆", "vibrations": "calculated", "over_its_transition_state_from_the_bound_molecule": {"log10_prefactor_per_second_at_250_C": 12.5, "arrhenius_activation_energy_eV_at_250_C": {"r²SCAN+rVV10": 1.02, "rev-vdW-DF2": 0.92, "optB88-vdW": 0.96, "HSE06-D3(BJ)": 1.03, "ωB97M-V": 1.03}, "log10_rate_constant_per_second": {"r²SCAN+rVV10": [0.5, 2.8, 4.3, 5.5], "rev-vdW-DF2": [1.6, 3.7, 5.1, 6.2], "optB88-vdW": [1.1, 3.3, 4.8, 5.9], "HSE06-D3(BJ)": [0.3, 2.6, 4.2, 5.4], "ωB97M-V": [0.3, 2.7, 4.2, 5.4], "spread": [1.3, 1.1, 0.9, 0.8]}}, "log10_reverse_rate_constant_per_second": {"r²SCAN+rVV10": [-5.6, -2.4, -0.1, 1.5], "rev-vdW-DF2": [-4.4, -1.4, 0.7, 2.2], "optB88-vdW": [-5.5, -2.3, -0.1, 1.5], "HSE06-D3(BJ)": [-6.0, -2.7, -0.4, 1.3], "ωB97M-V": [-6.9, -3.4, -1.0, 0.7], "spread": [2.5, 2.0, 1.7, 1.5]}, "desorption_of_its_by_product": {"log10_prefactor_per_second_at_250_C": 14.3, "arrhenius_activation_energy_eV_at_250_C": {"r²SCAN+rVV10": 0.21, "rev-vdW-DF2": 0.16, "optB88-vdW": 0.28, "HSE06-D3(BJ)": 0.26, "ωB97M-V": 0.24}, "log10_rate_constant_per_second": {"r²SCAN+rVV10": [11.8, 12.3, 12.6, 12.8], "rev-vdW-DF2": [12.5, 12.8, 13.1, "at once"], "optB88-vdW": [11.0, 11.7, 12.1, 12.4], "HSE06-D3(BJ)": [11.2, 11.8, 12.2, 12.5], "ωB97M-V": [11.5, 12.0, 12.4, 12.6], "spread": [1.5, 1.1, 1.0, null]}}, "log10_chance_that_a_colliding_molecule_reacts_before_it_leaves": {"r²SCAN+rVV10": [-7.3, -7.0, -6.7, -6.5], "rev-vdW-DF2": [-7.9, -7.5, -7.1, -6.8], "optB88-vdW": [-4.3, -4.6, -4.7, -4.8], "HSE06-D3(BJ)": [-5.0, -5.1, -5.2, -5.2], "ωB97M-V": [-6.6, -6.4, -6.3, -6.1], "spread": [3.6, 2.9, 2.4, 2.0]}, "log10_rate_per_site_per_second_if_it_were_the_only_reaction": {"r²SCAN+rVV10": [-3.1, -2.8, -2.6, -2.4], "rev-vdW-DF2": [-3.7, -3.3, -3.0, -2.8], "optB88-vdW": [-0.1, -0.4, -0.6, -0.7], "HSE06-D3(BJ)": [-0.9, -1.0, -1.0, -1.1], "ωB97M-V": [-2.4, -2.3, -2.1, -2.0], "spread": [3.6, 2.9, 2.4, 2.1]}}, {"equation": "O–H* + RuCpEt(CO)₂ → O–RuEt(CO)₂* + CpH", "vibrations": "calculated and estimated", "over_its_transition_state_from_the_bound_molecule": {"log10_prefactor_per_second_at_250_C": 12.6, "log10_rate_constant_per_second": {"r²SCAN+rVV10": [-1.0, 1.6, 3.4, 4.7], "rev-vdW-DF2": [-0.9, 1.7, 3.4, 4.7], "optB88-vdW": [-1.0, 1.6, 3.4, 4.6], "HSE06-D3(BJ)": [-3.2, -0.1, 1.9, 3.4], "ωB97M-V": [-7.2, -3.4, -0.8, 1.0], "spread": [6.3, 5.1, 4.2, 3.7]}}, "log10_rate_per_site_per_second_if_it_were_the_only_reaction": {"r²SCAN+rVV10": [-8.6, -6.7, -5.4, -4.4], "rev-vdW-DF2": [-8.9, -6.9, -5.6, -4.7], "optB88-vdW": [-5.1, -3.9, -3.0, -2.5], "HSE06-D3(BJ)": [-6.8, -5.2, -4.2, -3.5], "ωB97M-V": [-11.8, -9.3, -7.7, -6.6], "spread": [6.7, 5.4, 4.7, 4.1]}}, {"equation": "RuCpEt(CO)₂ → Ru(C₅H₅)Et(CO)* + CO", "vibrations": "calculated and estimated", "over_its_transition_state_from_the_bound_molecule": {"log10_prefactor_per_second_at_250_C": 12.6, "log10_rate_constant_per_second": {"r²SCAN+rVV10": [-12.5, -7.7, -4.4, -2.1], "rev-vdW-DF2": [-11.3, -6.8, -3.7, -1.4], "optB88-vdW": [-11.3, -6.7, -3.6, -1.4], "HSE06-D3(BJ)": [-13.3, -8.4, -5.0, -2.6], "spread": [2.0, 1.7, 1.4, 1.2]}}, "log10_rate_per_site_per_second_if_it_were_the_only_reaction": {"r²SCAN+rVV10": [-16.0, -13.3, -11.4, -10.0], "rev-vdW-DF2": [-16.7, -13.8, -11.8, -10.3], "optB88-vdW": [-12.6, -10.4, -9.0, -7.9], "HSE06-D3(BJ)": [-14.4, -12.0, -10.3, -9.0], "spread": [4.1, 3.4, 2.8, 2.4]}}]}, "notes_on_the_results": {"doubts": ["This is one patch of 1.5 nm² of one glass, whose sites differ from each other and from other patches'. It has a hollow about 5 Å deep. In r²SCAN+rVV10 its three water molecules gain 1.35, 1.05 and 0.44 eV in turn, so the last is too weakly bound to stay even in moist air, and the second would probably desorb in a hot, dry reactor.", "D3's coefficients for Ru switch near these structures, by a step of about 0.11 eV for each such atom, so HSE06-D3(BJ)'s values are less sure."]}, "run_times": ["placing of the adsorbate's starts, by geometry alone: 4 s on 4 vCPUs (Intel Xeon).", "relaxations with a learned potential, and not DFT, 2 runs (139 atoms): 2 to 54 s each on one shared H100.", "anneals by molecular dynamics, and relaxations with a learned potential, and not DFT, 4 runs (128 to 139 atoms): 33 to 87 s each on one shared H100.", "search for poses with the learned potential PET-MAD-S 1.6.0 and D3 (139 atoms): 1,519 s on 16 vCPUs (AMD EPYC).", "r²SCAN+rVV10 relaxation, with the learned potential PET-MAD choosing the steps, 18 runs (117 to 139 atoms): 49 to 270 s each on 16 vCPUs (AMD EPYC, Intel Xeon).", "r²SCAN+rVV10 single point, with a search for lower electronic states, 26 runs (117 to 139 atoms): 99 to 1,588 s each on 16 vCPUs (AMD EPYC, Intel Xeon).", "r²SCAN+rVV10 relaxation of a molecule in the DFT code, with the learned potential PET-MAD choosing the steps, 4 runs (2 to 22 atoms): 18 to 73 s each on 8 vCPUs (AMD EPYC, Intel Xeon).", "r²SCAN+rVV10 single point of a molecule in the DFT code, with a search for lower electronic states, 4 runs (2 to 22 atoms): 30 to 86 s each on 8 vCPUs (AMD EPYC, Intel Xeon).", "search for the step's paths with the learned potential PET-MAD and D3(BJ), 4 runs (139 atoms): 3,945 to 6,241 s each on 32 vCPUs (AMD EPYC).", "first guesses at the step's saddles with the learned potential PET-MAD and D3(BJ), 4 runs (139 atoms): 358 to 498 s each on 16 vCPUs (AMD EPYC, Intel Xeon).", "searches for saddles and their ends with a learned potential, and not DFT, 12 runs (139 atoms): 17 to 510 s each on one shared H100.", "turning groups about their bonds, with no energies, 4 runs: 3 to 4 s each on 4 vCPUs (Intel Xeon).", "checks of the proposed structures with the learned potential PET-MAD and D3(BJ), 4 runs (139 atoms): 227 to 720 s each on 8 vCPUs (AMD EPYC, Intel Xeon).", "r²SCAN+rVV10 search for saddles and their ends in the DFT code, with the learned potential PET-MAD choosing the steps, 3 runs (139 atoms): 3,912 to 4,978 s each on 32 vCPUs (AMD EPYC, Intel Xeon).", "rev-vdW-DF2 single point of a molecule in the DFT code, with a search for lower electronic states, 4 runs (2 to 22 atoms): 10 to 69 s each on 8 vCPUs (AMD EPYC, Intel Xeon).", "optB88-vdW single point of a molecule in the DFT code, with a search for lower electronic states, 4 runs (2 to 22 atoms): 15 to 156 s each on 8 vCPUs (AMD EPYC, Intel Xeon).", "HSE06-D3(BJ) single point of a molecule in the DFT code, with a search for lower electronic states (22 atoms): 9 s on one H200.", "HSE06-D3(BJ) single point of a molecule in the DFT code, with a search for lower electronic states, 3 runs (2 to 11 atoms): 10 to 69 s each on 8 vCPUs (AMD EPYC, Intel Xeon).", "rev-vdW-DF2 single point, with a search for lower electronic states, 3 runs (117 to 139 atoms): 51 to 244 s each on 16 vCPUs (AMD EPYC, Intel Xeon).", "optB88-vdW single point, with a search for lower electronic states, 3 runs (117 to 139 atoms): 52 to 209 s each on 16 vCPUs (AMD EPYC, Intel Xeon).", "HSE06-D3(BJ) single point, with a search for lower electronic states (117 atoms): 23 s on one H200.", "rev-vdW-DF2 single points on 4 structures in the DFT code, with a search for lower electronic states, 2 runs (139 atoms): 410 to 1,044 s each on 16 vCPUs (AMD EPYC, Intel Xeon).", "optB88-vdW single points on 4 structures in the DFT code, with a search for lower electronic states, 2 runs (139 atoms): 442 to 797 s each on 16 vCPUs (AMD EPYC, Intel Xeon).", "HSE06-D3(BJ) single points on 4 structures in the DFT code, with a search for lower electronic states, 2 runs (139 atoms): 3,327 to 3,760 s each on 16 vCPUs (AMD EPYC, Intel Xeon).", "ωB97M-V single point of a molecule in the DFT code, with a search for lower electronic states (22 atoms): 16 s on one H200.", "ωB97M-V single point of a molecule in the DFT code, with a search for lower electronic states, 2 runs (8 to 11 atoms): 129 to 151 s each on 8 vCPUs (Intel Xeon).", "ωB97M-V single point, with a search for lower electronic states (117 atoms): 44 s on one H200.", "rev-vdW-DF2 single points on 5 structures in the DFT code, with a search for lower electronic states (139 atoms): 353 s on 16 vCPUs (AMD EPYC).", "optB88-vdW single points on 5 structures in the DFT code, with a search for lower electronic states (139 atoms): 753 s on 16 vCPUs (Intel Xeon).", "HSE06-D3(BJ) single points on 5 structures in the DFT code, with a search for lower electronic states (139 atoms): 3,748 s on 16 vCPUs (AMD EPYC).", "a run of the DFT code that needed more memory, 2 runs (131 to 139 atoms): 1,542 to 6,798 s each on 16 vCPUs (AMD EPYC).", "ωB97M-V single points on 5 structures in the DFT code, with a search for lower electronic states (139 atoms): 12,483 s on 32 vCPUs (Intel Xeon).", "HSE06-D3(BJ) single point, with a search for lower electronic states, 2 runs (128 to 139 atoms): 675 to 1,116 s each on 16 vCPUs (AMD EPYC, Intel Xeon).", "ωB97M-V single point, with a search for lower electronic states, 2 runs (128 to 139 atoms): 6,708 to 7,376 s each on 16 vCPUs (Intel Xeon).", "ωB97M-V single points on 4 structures in the DFT code, with a search for lower electronic states (139 atoms): 4,964 s on 32 vCPUs (AMD EPYC).", "r²SCAN+rVV10 force constants by finite differences in the DFT code, 15 runs (117 to 139 atoms): 159 to 2,376 s each on 16 vCPUs (AMD EPYC, Intel Xeon).", "r²SCAN+rVV10 force constants by finite differences in the DFT code, 2 runs (8 to 22 atoms): 209 to 1,392 s each on 8 vCPUs (AMD EPYC, Intel Xeon)."]}